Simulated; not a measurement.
{"material": "amorphous SiO₂/largely crystalline HfO₂ with an oxide layer of Po, at 10.9×10¹⁴ cations/cm²", "family": "thinner and thicker dipole layers between amorphous silica and largely crystalline hafnia", "design": {"dopant": "Po", "codopant": null, "share": 50, "cations": 12}, "added_cations_1e14_per_cm2": {"Po": 10.88}, "method": "Learned potentials made this structure. NEP89 quenched the two films, and PET-MAD relaxed them, and then, with every mass set to 25 u, melted the middle of the stack at 5000 K, held it at 3200 K for 4.5 ps, cooled it to 1400 K in 9 ps and then to 100 K, and relaxed it. r²SCAN at 500 eV (PAW, Γ point, dipole correction) then relaxed it for up to 12 steps, towards 0.12 eV/Å. Atoms tagged 0 stayed where the potentials put them, and those tagged 2 moved as one body. The undoped stacks' and crystalline oxides' values were calculated beforehand in the DFT code, with the same PAW files. A threshold shift is the vacuum step of a blank, which is the same stack with a layer of HfO₂, less this stack's. The blank's layer has as many cations as this one. What HSE06 adds to the blank is taken from a blank with eight. No cell was tested for whether bonds still join the silica to the hafnia.", "check_against_measurements": "At this dose the method failed its check. With La, Al and Y, mean shifts from the blank were 0.37 V off, where predicting no shift gives 0.29, though the three came out in the measured order. From the stack with no layer, which wasn't the check's zero, they were 0.20 V off. The measured values were interpolated or scaled from other doses, and the other elements and quantities are unchecked at this one. No measured shift was compared for Po.", "limits": "There is no silicon channel, gate metal or fixed charge, and the layer was put at the interface by hand. The potentials have no explicit long-range electrostatics. PET-MAD's energies favour large dipoles more than r²SCAN's do, so it probably exaggerates differences between layers. The slab's free faces can set its gap. The melt's height is fixed by an assumed volume for each oxide, which the added thickness mostly repeats.", "note": "This is one small glass. Its step scatters from glass to glass by 0.6 to 1.2 V, depending on the layer, so only the mean of many is a prediction. A state's shares are as the DFT code divides it among the atoms, and another division would give other shares.", "zero_of_the_shifts": "The blank only adds HfO₂ to HfO₂, which should shift nothing, yet its vacuum step lies 0.41 ± 0.05 V from that of the stack with no layer, for an unknown cause. So the zero of these shifts is unsure by about that much, and those from the blank were mostly more negative than the measured ones.", "threshold_shift_of_all_cells_V": {"mean": -0.994, "standard_error": 0.062, "cells": 125, "mean_from_the_stack_with_no_layer": -0.578}, "r2SCAN": {"vacuum_step_hafnia_less_silica_eV": 0.063, "slab_gap_eV": 2.804, "highest_filled_state_shares": {"Si": 0.0, "O": 0.96, "Hf": 0.04, "Po": 0.0}, "lowest_empty_state_shares": {"Si": 0.04, "O": 0.45, "Hf": 0.01, "Po": 0.51}, "threshold_shift_V": -1.667, "largest_force_left_eV_per_angstrom": 0.787, "dopants": {"Po": {"effective_coordination_number": 3.87, "oxygen_bond_angstrom": 2.093, "share_of_its_oxygens_on_Si": 0.44, "share_of_its_oxygens_on_Hf": 0.38}}, "Si_O_Si_bridges": 39, "oxygens_on_one_Si": 19, "O_O_bonds": 0}, "structure_from_the_learned_potentials": {"cell_angstrom": [10.5, 10.5, 31.0], "elements": "Si Si Si O Si O Si O O O O Si Si Si Si O O Si O Si Si O O Si O Si O O Si O O Si O Si O Si Si O Si Si Si O O O O O O O O Si O O O O Si O O O O O O O O O O O O O O O O O O Hf Hf O O O O O O O O O Hf O O O O O O O O Hf O O O Hf O Hf O O Hf O Hf Hf Hf O O O Hf O O Hf Hf O O Hf O O Hf Hf O O O Hf Hf O O Hf Hf O Hf O O O O Hf Hf O O Hf O O O Po Po Po O O O Po O Po O Po O O Po O O O O O O Po Po O O O O O Po O O Po O Po O O", "tags": "101111000111011101011101101001101000010001110000010101001001000001010111211112112111222122212111221211221122222222112222112121111211212112121221111111111111111111111111111111111111", "positions_angstrom": [[3.547, 5.872, 10.975], [4.583, 10.281, 6.099], [5.529, 1.21, 12.06], [2.994, 8.915, 11.63], [9.527, 2.125, 15.509], [8.332, 3.954, 10.094], [7.96, 3.932, 8.485], [3.571, 0.845, 5.341], [2.392, 4.998, 7.603], [8.68, 6.406, 10.036], [5.948, 7.029, 9.629], [6.1, 6.884, 11.248], [2.43, 1.911, 5.858], [1.936, 3.579, 11.92], [4.482, 3.213, 10.328], [3.011, 0.502, 9.732], [4.439, 0.126, 7.702], [2.77, 10.447, 11.222], [9.932, 1.533, 7.357], [8.484, 5.2, 11.291], [0.128, 9.275, 11.687], [4.546, 4.802, 10.24], [4.771, 2.489, 8.88], [3.764, 6.109, 15.284], [5.6, 2.674, 11.354], [3.667, 1.329, 8.504], [3.0, 6.709, 9.733], [2.744, 3.464, 5.43], [8.448, 7.494, 6.656], [6.961, 5.631, 11.738], [3.57, 6.533, 16.848], [3.612, 7.319, 6.386], [2.982, 2.877, 10.868], [7.721, 10.218, 5.917], [0.664, 5.128, 5.737], [2.115, 6.365, 8.434], [6.062, 6.389, 8.124], [3.947, 0.687, 12.175], [2.249, 4.91, 5.978], [8.604, 1.15, 8.211], [9.87, 1.815, 5.754], [2.383, 5.175, 11.857], [10.428, 8.441, 10.29], [6.71, 8.263, 11.861], [9.361, 3.34, 5.416], [0.924, 1.578, 5.289], [7.606, 2.42, 8.026], [9.434, 7.773, 7.934], [8.337, 8.736, 5.615], [9.918, 7.174, 9.359], [4.711, 6.505, 7.264], [5.142, 2.92, 15.96], [7.852, 10.403, 7.53], [9.074, 9.82, 11.983], [9.651, 4.77, 6.16], [9.295, 4.494, 7.732], [0.637, 6.203, 9.038], [6.132, 10.405, 5.572], [3.072, 6.178, 5.33], [8.551, 3.975, 12.539], [4.128, 8.732, 5.8], [7.008, 7.414, 7.35], [8.808, 6.131, 5.825], [6.715, 4.896, 8.114], [2.352, 7.602, 7.396], [1.903, 2.817, 20.882], [8.712, 0.802, 5.174], [10.111, 3.581, 15.886], [2.51, 1.845, 7.485], [8.861, 0.764, 9.745], [0.876, 3.934, 18.797], [0.419, 6.007, 17.036], [8.712, 1.577, 25.753], [3.603, 6.918, 21.623], [9.712, 7.372, 20.207], [8.985, 2.644, 18.378], [2.584, 5.02, 14.966], [8.681, 3.327, 23.798], [7.674, 4.752, 17.239], [0.435, 8.95, 19.714], [1.027, 8.563, 25.826], [2.346, 5.205, 21.757], [6.929, 2.897, 20.046], [9.891, 5.511, 22.065], [4.836, 5.065, 24.282], [8.715, 8.569, 25.762], [8.679, 10.316, 23.806], [1.116, 0.086, 11.53], [5.956, 3.318, 23.986], [3.466, 1.569, 25.764], [8.684, 6.827, 23.797], [4.758, 1.751, 22.123], [0.711, 6.821, 23.997], [3.658, 3.504, 21.688], [10.387, 0.954, 16.219], [6.151, 9.598, 20.207], [3.467, 8.56, 25.753], [7.425, 6.818, 25.379], [2.346, 8.455, 21.55], [10.092, 5.073, 24.284], [3.388, 0.488, 19.902], [8.632, 8.395, 21.578], [7.42, 3.322, 25.379], [3.432, 6.798, 23.804], [2.463, 2.382, 18.858], [1.676, 10.148, 20.749], [10.092, 8.568, 24.295], [3.426, 10.322, 23.808], [3.427, 3.309, 23.799], [3.465, 5.056, 25.759], [10.092, 1.57, 24.291], [1.025, 1.571, 25.821], [1.022, 5.071, 25.816], [7.423, 10.32, 25.387], [5.428, 1.185, 20.271], [5.14, 8.355, 22.218], [0.704, 3.32, 24.0], [2.176, 10.316, 25.396], [6.276, 8.566, 25.81], [0.705, 10.318, 24.013], [7.156, 9.307, 18.415], [9.659, 4.537, 17.633], [6.271, 5.069, 25.808], [1.745, 2.944, 13.367], [8.712, 5.077, 25.749], [0.653, 4.542, 20.815], [7.008, 9.394, 21.98], [8.761, 0.049, 18.92], [2.908, 3.912, 17.502], [2.175, 6.812, 25.389], [2.057, 5.711, 18.073], [2.027, 9.108, 17.451], [4.835, 1.57, 24.288], [0.837, 0.911, 18.995], [6.273, 1.575, 25.812], [4.27, 2.934, 19.768], [6.067, 0.706, 18.286], [4.843, 8.564, 24.286], [9.16, 1.349, 20.425], [5.951, 10.319, 24.002], [1.005, 6.315, 19.766], [2.176, 3.316, 25.387], [5.957, 6.815, 23.988], [4.811, 5.104, 22.16], [5.936, 8.679, 14.945], [10.406, 6.692, 13.901], [7.712, 9.51, 10.417], [7.742, 9.42, 14.591], [6.574, 6.063, 20.147], [6.335, 1.242, 13.431], [3.396, 10.127, 14.931], [6.079, 3.642, 14.339], [4.253, 3.274, 13.564], [3.76, 9.948, 16.983], [9.632, 1.726, 13.915], [4.259, 8.902, 13.496], [8.564, 7.898, 18.747], [8.7, 7.5, 14.577], [9.403, 2.262, 11.96], [7.888, 2.103, 15.8], [0.462, 3.396, 11.223], [3.024, 1.293, 17.187], [6.214, 0.25, 10.902], [5.246, 5.567, 14.939], [4.595, 6.73, 11.886], [5.495, 6.011, 18.436], [7.836, 4.546, 21.145], [3.252, 7.368, 14.359], [7.462, 0.789, 21.413], [8.016, 9.594, 16.53], [0.552, 8.418, 13.005], [9.696, 6.101, 12.129], [10.497, 9.984, 17.743], [0.095, 0.611, 21.582], [9.131, 5.293, 19.658], [7.038, 2.738, 17.694], [3.747, 6.358, 19.553], [2.928, 3.014, 15.209], [5.761, 7.925, 17.944], [9.53, 3.173, 21.101]]}, "structure_after_r2SCAN": {"cell_angstrom": [10.5, 10.5, 31.0], "elements": "Si Si Si O Si O Si O O O O Si Si Si Si O O Si O Si Si O O Si O Si O O Si O O Si O Si O Si Si O Si Si Si O O O O O O O O Si O O O O Si O O O O O O O O O O O O O O O O O O Hf Hf O O O O O O O O O Hf O O O O O O O O Hf O O O Hf O Hf O O Hf O Hf Hf Hf O O O Hf O O Hf Hf O O Hf O O Hf Hf O O O Hf Hf O O Hf Hf O Hf O O O O Hf Hf O O Hf O O O Po Po Po O O O Po O Po O Po O O Po O O O O O O Po Po O O O O O Po O O Po O Po O O", "tags": "101111000111011101011101101001101000010001110000010101001001000001010111211112112111222122212111221211221122222222112222112121111211212112121221111111111111111111111111111111111111", "positions_angstrom": [[3.607, 5.806, 10.994], [4.583, 10.281, 6.099], [5.463, 0.89, 11.917], [2.839, 8.828, 11.456], [9.516, 1.808, 15.188], [8.332, 3.972, 10.091], [7.96, 3.932, 8.485], [3.571, 0.845, 5.341], [2.392, 4.998, 7.603], [8.684, 6.407, 10.052], [5.96, 7.015, 9.628], [6.11, 6.881, 11.255], [2.43, 1.911, 5.858], [1.977, 3.535, 11.872], [4.569, 3.126, 10.391], [2.92, 0.494, 9.657], [4.439, 0.126, 7.702], [2.658, 10.359, 11.111], [9.932, 1.533, 7.357], [8.498, 5.207, 11.338], [0.046, 9.319, 11.656], [4.692, 4.721, 10.394], [4.771, 2.489, 8.88], [3.503, 6.131, 15.297], [5.625, 2.431, 11.406], [3.667, 1.329, 8.504], [3.082, 6.571, 9.695], [2.744, 3.464, 5.43], [8.448, 7.494, 6.656], [6.975, 5.644, 11.783], [3.159, 6.534, 16.82], [3.612, 7.319, 6.386], [3.029, 2.853, 10.826], [7.721, 10.218, 5.917], [0.664, 5.128, 5.737], [2.115, 6.365, 8.434], [6.062, 6.389, 8.124], [3.841, 0.584, 12.051], [2.249, 4.91, 5.978], [8.604, 1.15, 8.211], [9.87, 1.815, 5.754], [2.426, 5.128, 11.858], [10.382, 8.455, 10.271], [6.758, 8.262, 11.791], [9.361, 3.34, 5.416], [0.924, 1.578, 5.289], [7.606, 2.42, 8.026], [9.434, 7.773, 7.934], [8.337, 8.736, 5.615], [9.916, 7.172, 9.366], [4.711, 6.505, 7.264], [5.124, 3.012, 16.106], [7.852, 10.403, 7.53], [8.972, 9.829, 11.886], [9.651, 4.77, 6.16], [9.295, 4.494, 7.732], [0.65, 6.221, 9.057], [6.132, 10.405, 5.572], [3.072, 6.178, 5.33], [8.601, 3.949, 12.526], [4.128, 8.732, 5.8], [7.008, 7.414, 7.35], [8.808, 6.131, 5.825], [6.715, 4.896, 8.114], [2.352, 7.602, 7.396], [1.517, 2.539, 20.683], [8.712, 0.802, 5.174], [10.102, 3.204, 15.746], [2.51, 1.845, 7.485], [8.833, 0.729, 9.724], [0.61, 3.751, 18.6], [0.114, 5.756, 16.792], [8.377, 1.254, 25.561], [3.321, 6.65, 21.499], [9.289, 7.122, 19.963], [8.881, 2.358, 18.149], [2.519, 4.924, 14.853], [8.346, 3.005, 23.607], [7.421, 4.2, 16.75], [0.005, 8.726, 19.582], [0.692, 8.24, 25.635], [1.963, 4.928, 21.572], [6.56, 2.632, 19.548], [9.391, 5.332, 21.674], [4.501, 4.742, 24.091], [8.38, 8.246, 25.571], [8.344, 9.993, 23.615], [1.025, 0.121, 11.443], [5.621, 2.996, 23.795], [3.131, 1.247, 25.573], [8.35, 6.504, 23.606], [4.421, 1.443, 21.876], [0.376, 6.499, 23.806], [3.266, 3.207, 21.529], [10.176, 0.5, 15.887], [5.829, 9.479, 20.07], [3.132, 8.237, 25.561], [7.09, 6.495, 25.187], [2.06, 8.181, 21.307], [9.757, 4.75, 24.092], [2.972, 0.165, 19.518], [8.234, 8.17, 21.338], [7.085, 3.0, 25.187], [3.098, 6.476, 23.613], [2.117, 2.194, 18.674], [1.344, 9.854, 20.559], [9.757, 8.245, 24.104], [3.091, 9.999, 23.616], [3.092, 2.987, 23.607], [3.13, 4.733, 25.567], [9.757, 1.248, 24.099], [0.69, 1.248, 25.63], [0.687, 4.748, 25.625], [7.088, 9.997, 25.195], [5.21, 1.043, 20.059], [4.836, 8.053, 22.011], [0.369, 2.998, 23.809], [1.842, 9.994, 25.205], [5.941, 8.243, 25.619], [0.37, 9.995, 23.821], [6.755, 9.066, 18.273], [9.394, 4.217, 17.371], [5.936, 4.746, 25.616], [1.873, 2.818, 13.285], [8.377, 4.754, 25.558], [0.319, 4.314, 20.599], [6.693, 9.24, 21.848], [8.253, -0.096, 18.759], [2.672, 3.792, 17.337], [1.84, 6.49, 25.198], [1.714, 5.542, 17.916], [1.508, 8.948, 17.208], [4.5, 1.247, 24.097], [0.408, 0.681, 18.855], [5.938, 1.253, 25.62], [3.884, 2.679, 19.603], [5.461, 0.394, 18.027], [4.508, 8.241, 24.094], [8.973, 1.079, 20.234], [5.616, 9.997, 23.811], [0.605, 6.108, 19.567], [1.841, 2.994, 25.196], [5.622, 6.492, 23.796], [4.462, 4.776, 21.946], [5.852, 8.354, 14.558], [10.371, 6.813, 13.922], [7.676, 9.44, 10.305], [7.498, 9.488, 14.421], [6.272, 5.853, 19.983], [6.17, 0.398, 13.254], [3.455, 10.105, 15.026], [6.1, 4.058, 14.697], [4.477, 3.361, 13.678], [3.343, 9.81, 17.154], [9.845, 1.562, 13.595], [4.11, 8.929, 13.519], [8.248, 7.709, 18.432], [8.699, 7.622, 14.592], [9.424, 2.279, 11.788], [7.873, 1.778, 15.294], [0.513, 3.394, 11.16], [2.628, 1.151, 16.999], [6.102, 0.106, 10.593], [5.093, 5.713, 15.246], [4.608, 6.74, 11.886], [5.135, 5.752, 18.348], [7.549, 4.286, 20.862], [3.078, 7.347, 14.316], [7.212, 0.644, 21.244], [7.396, 9.659, 16.382], [0.464, 8.51, 12.997], [9.689, 6.111, 12.186], [10.09, 9.735, 17.564], [-0.18, 0.345, 21.462], [8.708, 5.012, 19.28], [6.981, 2.095, 17.371], [3.424, 6.063, 19.426], [2.977, 2.941, 15.126], [5.38, 7.657, 17.881], [9.201, 2.936, 20.852]]}, "run_times": ["melt and quench of 2 cells with the learned potential PET-MAD, 64 runs (180 atoms): 2,282 to 5,614 s each on 4 vCPUs (AMD EPYC, Intel Xeon).", "r²SCAN relaxation, 125 runs (180 atoms): 620 to 2,383 s each on 16 vCPUs (AMD EPYC, Intel Xeon).", "HSE06 single point, 4 runs (180 atoms): 995 to 1,113 s each on 16 vCPUs (AMD EPYC)."]}